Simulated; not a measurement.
{"formula": "Zn2SiO4", "space_group": "R-3", "property": "effective masses", "method": {"name": "r²SCAN without spin–orbit coupling or phonons, as the bare bands' conductivity masses, averaged over each edge's carriers at 300 K", "program": "The DFT code and BoltzTraP2 26.3.1"}, "notes": ["A carrier's mass is the harmonic mean over directions.", "The distance to the next band is the least at one k-point, among the states within 0.1 eV of the edge.", "A density-of-states mass gives the effective density of states at 300 K, and can lie under the conductivity mass where a band isn't parabolic.", "The remaining notes are on the crystal's structure and ground state.", "The gap in r²SCAN is typically 20 to 30% too narrow, by our tests."], "caution": "Some of these results are doubtful; see the notes after them.", "values": {"electron_mass_mₑ": 0.39, "electron_masses_by_direction_mₑ": {"in the ab plane": 0.4, "along c": 0.38}, "electron_density_of_states_mass_mₑ": 0.39, "effective_density_of_conduction_states_at_300_K_per_cm3": 6.1e+18, "conduction_bottom_at": "Γ", "distance_to_the_next_conduction_band_eV": 2.74, "hole_mass_mₑ": 5.0, "hole_masses_by_direction_mₑ": {"in the ab plane": 4.8, "along c": 5.4}, "hole_density_of_states_mass_mₑ": 4.0, "effective_density_of_valence_states_at_300_K_per_cm3": 2e+20, "valence_top_at": "Γ", "distance_to_the_next_valence_band_eV": 0.01}, "structure": {"cell": {"a": 13.944, "c": 9.288}, "sites": [["Zn", "18f", 0.0171, 0.2095, 0.0844], ["Zn", "18f", 0.0222, 0.2144, 0.4184], ["Si", "18f", 0.0155, 0.2114, 0.7504], ["O", "18f", 0.0035, 0.3219, 0.7488], ["O", "18f", 0.0771, 0.2058, 0.8965], ["O", "18f", 0.0821, 0.208, 0.6068], ["O", "18f", 0.1049, 0.2153, 0.2501]], "relaxed_in": "r²SCAN", "starting_structure": "a measured one from the Crystallography Open Database"}, "ground_state": {"method": "r²SCAN", "program": "dft", "energy_above_hull_meV_per_atom": 0, "magnetic_order": "none"}, "notes_on_the_results": {"on_the_method": {"known_error": "We have no test on bands as narrow as its holes', whose masses depend strongly on the functional, and whose real carriers often hop as small polarons, while in our tests the electrons' masses of 12 semiconductors were 8% off HSE06's."}}, "run_times": {"this_property": ["r²SCAN single point with band energies (42 atoms, 3×3×3 k-mesh, bands at 23 k-points): 3 s on one H100 GPU.", "r²SCAN single point with band energies, 5 runs (42 atoms, 3×3×3 k-mesh): from 15 s (bands at 27 k-points) to 1.7 min (bands at 320 k-points) on 16 vCPUs, summing to 5.2 min.", "BoltzTraP2, band interpolation and Boltzmann transport (42 atoms, 11 bands, 285 irreducible k-points): 11 s on 4 vCPUs (AMD EPYC).", "Together these used 84 vCPU-minutes and 3 s of an H100."]}}